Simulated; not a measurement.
{"series": "one dangling bond's passivants (at H164, a dangling bond on Si, backed by three C) in a stack of SiO₂ on 4H-SiC(1-100), by the passivant", "what_changes": "the passivant", "about": "These values are gathered from the members' own records, and the series may have further members that aren't given here. A pair of members is compared in the methods that have both. The methods disagree on it if two put it in opposite orders, each by more than any stated margin, and it's otherwise too close to tell if one is within that margin. Signs are counted likewise. A percentage is null where the mean size is within the margin. Agreement between methods doesn't show that they're right.", "quantities": [{"quantity": "the binding energy against the free atoms or radicals, in eV, with the Fermi level at mid-gap in 4H-SiC", "methods_and_checks": ["Plane-wave PAW DFT, with waves that fade out about a cutoff of 510 eV and end at 561, the one k-point (¼, ¼, ¼) and 0.01 eV of Gaussian smearing. The meta-GGA r²SCAN and the screened hybrid HSE06 each relaxed all the atoms, at a fixed lattice. The learned potential PET-MAD proposed the forms. Each defect is in its lowest held charge, and a group such as OH is whole unless a note says otherwise. A layer's band edges are calculated apart, in the same functional on a k-mesh, and lined up by the potential at its inner atoms. They are the bulk material's, and lack a thin layer's confinement, though a monolayer's are those of the lone sheet. A crystal's have r²SCAN's shift from spin–orbit coupling, which nothing else has, and a glass's lie in the tails of its bands. Against 10 measured activation energies of H₂'s reaction with dangling bonds and of the H's loss, with zero-point terms, HSE06 was 0.35 eV off on average (16% of their size). That missed our marks, but beat predicting no change between like cases. The others' mean misses were: HISS 0.36 eV (17%), r²SCAN 0.39 eV (18%). At the Si and Ge of a channel, its barriers counted from H₂ in the gas were on average 0.33 eV too low (21%), and its energies to free an H atom 0.48 eV too high (18%). Some of the measured barriers count from H₂ dissolved in the oxide, which could move that first error by 0.1 eV (6%) either way. Those are all in Si, SiGe, SiC or SiO₂, and no other material's, passivant's or step's energy was checked. r²SCAN's anharmonic X–H stretches were on average 2.6% from 12 measured ones, some of them on free surfaces. That failed our check, as it did no better between like cases than predicting no change. Against 10 measured levels of dangling bonds at Si and SiC under SiO₂, HSE06 was 0.58 eV off on average (28% of the gap). That failed our check, as it did no better between like cases than predicting no change. On Si its +1/0 levels were on average 0.31 eV too low (28%), and its 0/−1 levels 0.13 eV too high (12%). On SiC those of a C adatom over a second-layer C, which may not be the measured centre, were 2.01 eV too high (62%). On the hollow site, which was tried afterwards, its +1/0 level was 0.43 eV too low (13%), and its 0/−1 level 0.92 eV too high (28%). Against 46 measured levels of main-group defects in bulk crystals, placed in the middle of such stacks' channels, HSE06 gave a value for 43, and was 0.13 eV off on average (7% of the gap). That missed our marks, but beat predicting no change between like cases. Against 24 measured levels of transition metals placed likewise, HSE06 was 0.18 eV off on average (13% of the gap). That passed our check. Against 9 measured levels in insulators, which are less surely assigned, HSE06 gave a value for 7, and was 0.54 eV off on average (8% of the insulator's calculated gap), mostly too low. That missed our marks, but beat predicting no change between like cases. Against 36 measured valence offsets at insulators, HSE06 was 0.73 eV off on average (36% of their size), mostly too low. That missed our marks, but beat predicting no change between like cases. HSE06's isotropic hyperfine couplings were a median of 22% from 9 measured ones. That missed our marks, but beat predicting no change between like cases."], "members": [{"member": "F", "note": "At mid-gap HSE06 has the charge +1 when bare, and 0 with the passivant. The stack was built round an H atom at this site, so a larger passivant may have less room than one that was there as the insulator grew. Bare: In r²SCAN charge 0 lies 2.05 eV lower, by its relaxation alone, once the defect has moved to a site nearby, which isn't counted here.", "HSE06": 5.34, "HISS": 5.42, "r²SCAN": 5.72}, {"member": "H", "note": "At mid-gap HSE06 has the charge +1 when bare, and 0 with the passivant. Bare: In r²SCAN charge 0 lies 2.05 eV lower, by its relaxation alone, once the defect has moved to a site nearby, which isn't counted here. With the passivant: In HSE06's charge +1 every held start rebonded, so that the defect left the site at which it was made, or spread into the glass. A level to a charge that stayed includes that rearrangement, which needn't be undone when the carrier returns.", "HSE06": 2.93, "HISS": 2.94, "r²SCAN": 3.15}], "agreement": {"margin": 0.05, "all methods": {"on_each_member's_sign": {"agree": 2, "disagree": 0}, "on_each_pair's_order": {"agree": 1, "disagree": 0}}, "HISS against HSE06": {"on_each_member's_sign": {"agree": 2, "disagree": 0}, "on_each_pair's_order": {"agree": 1, "disagree": 0}, "mean_difference": 0.045, "mean_absolute_difference_as_percent_of_the_mean_size": 1.1, "mean_absolute_difference_in_changes_between_members_as_percent_of_their_mean_size": 2.9}, "r²SCAN against HSE06": {"on_each_member's_sign": {"agree": 2, "disagree": 0}, "on_each_pair's_order": {"agree": 1, "disagree": 0}, "mean_difference": 0.3, "mean_absolute_difference_as_percent_of_the_mean_size": 7.3, "mean_absolute_difference_in_changes_between_members_as_percent_of_their_mean_size": 6.6}}}, {"quantity": "the energy that passivation takes up, in eV, with atoms exchanged with their elements and the Fermi level at mid-gap in 4H-SiC", "methods_and_checks": ["Plane-wave PAW DFT, with waves that fade out about a cutoff of 510 eV and end at 561, the one k-point (¼, ¼, ¼) and 0.01 eV of Gaussian smearing. The meta-GGA r²SCAN and the screened hybrid HSE06 each relaxed all the atoms, at a fixed lattice. The learned potential PET-MAD proposed the forms. Each defect is in its lowest held charge, and a group such as OH is whole unless a note says otherwise. A layer's band edges are calculated apart, in the same functional on a k-mesh, and lined up by the potential at its inner atoms. They are the bulk material's, and lack a thin layer's confinement, though a monolayer's are those of the lone sheet. A crystal's have r²SCAN's shift from spin–orbit coupling, which nothing else has, and a glass's lie in the tails of its bands. Against 10 measured activation energies of H₂'s reaction with dangling bonds and of the H's loss, with zero-point terms, HSE06 was 0.35 eV off on average (16% of their size). That missed our marks, but beat predicting no change between like cases. The others' mean misses were: HISS 0.36 eV (17%), r²SCAN 0.39 eV (18%). At the Si and Ge of a channel, its barriers counted from H₂ in the gas were on average 0.33 eV too low (21%), and its energies to free an H atom 0.48 eV too high (18%). Some of the measured barriers count from H₂ dissolved in the oxide, which could move that first error by 0.1 eV (6%) either way. Those are all in Si, SiGe, SiC or SiO₂, and no other material's, passivant's or step's energy was checked. r²SCAN's anharmonic X–H stretches were on average 2.6% from 12 measured ones, some of them on free surfaces. That failed our check, as it did no better between like cases than predicting no change. Against 10 measured levels of dangling bonds at Si and SiC under SiO₂, HSE06 was 0.58 eV off on average (28% of the gap). That failed our check, as it did no better between like cases than predicting no change. On Si its +1/0 levels were on average 0.31 eV too low (28%), and its 0/−1 levels 0.13 eV too high (12%). On SiC those of a C adatom over a second-layer C, which may not be the measured centre, were 2.01 eV too high (62%). On the hollow site, which was tried afterwards, its +1/0 level was 0.43 eV too low (13%), and its 0/−1 level 0.92 eV too high (28%). Against 46 measured levels of main-group defects in bulk crystals, placed in the middle of such stacks' channels, HSE06 gave a value for 43, and was 0.13 eV off on average (7% of the gap). That missed our marks, but beat predicting no change between like cases. Against 24 measured levels of transition metals placed likewise, HSE06 was 0.18 eV off on average (13% of the gap). That passed our check. Against 9 measured levels in insulators, which are less surely assigned, HSE06 gave a value for 7, and was 0.54 eV off on average (8% of the insulator's calculated gap), mostly too low. That missed our marks, but beat predicting no change between like cases. Against 36 measured valence offsets at insulators, HSE06 was 0.73 eV off on average (36% of their size), mostly too low. That missed our marks, but beat predicting no change between like cases. HSE06's isotropic hyperfine couplings were a median of 22% from 9 measured ones. That missed our marks, but beat predicting no change between like cases."], "members": [{"member": "F", "note": "At mid-gap HSE06 has the charge +1 when bare, and 0 with the passivant. The stack was built round an H atom at this site, so a larger passivant may have less room than one that was there as the insulator grew. Bare: In r²SCAN charge 0 lies 2.05 eV lower, by its relaxation alone, once the defect has moved to a site nearby, which isn't counted here.", "HSE06": -4.56, "HISS": -4.78, "r²SCAN": -4.86}, {"member": "H", "note": "At mid-gap HSE06 has the charge +1 when bare, and 0 with the passivant. Bare: In r²SCAN charge 0 lies 2.05 eV lower, by its relaxation alone, once the defect has moved to a site nearby, which isn't counted here. With the passivant: In HSE06's charge +1 every held start rebonded, so that the defect left the site at which it was made, or spread into the glass. A level to a charge that stayed includes that rearrangement, which needn't be undone when the carrier returns.", "HSE06": -0.67, "HISS": -0.68, "r²SCAN": -0.82}], "agreement": {"margin": 0.05, "all methods": {"on_each_member's_sign": {"agree": 2, "disagree": 0}, "on_each_pair's_order": {"agree": 1, "disagree": 0}}, "HISS against HSE06": {"on_each_member's_sign": {"agree": 2, "disagree": 0}, "on_each_pair's_order": {"agree": 1, "disagree": 0}, "mean_difference": -0.115, "mean_absolute_difference_as_percent_of_the_mean_size": 4.4, "mean_absolute_difference_in_changes_between_members_as_percent_of_their_mean_size": 5.4}, "r²SCAN against HSE06": {"on_each_member's_sign": {"agree": 2, "disagree": 0}, "on_each_pair's_order": {"agree": 1, "disagree": 0}, "mean_difference": -0.225, "mean_absolute_difference_as_percent_of_the_mean_size": 8.6, "mean_absolute_difference_in_changes_between_members_as_percent_of_their_mean_size": 3.9}}}]}